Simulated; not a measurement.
{"formula": "Ca2MgScS4", "space_group": "P2/m", "property": "relaxed structure and formation energy", "method": {"name": "r²SCAN", "program": "dft", "known_error": "On compounds other than oxides and halides in our tests, it missed measured formation enthalpies by 0.06 eV per atom and volumes by 1.6% on average. Its competing phases and elements may have used any of our builds. Put on one zero, their energies agreed within 0.13 meV per atom in nine of ten, but about one magnetic run in fifty ended in another state."}, "notes": ["A learned potential took the relaxation's first steps, and DFT finished it. No distortion of lower symmetry was looked for, except any that an order of spins or orbitals brings, so the crystal may be unstable against one.", "The hull is built from a list of measured and predicted phases of these elements, in the same method. Most of those were relaxed by a learned potential and then loosely by DFT, which in a few left the potential's cell as it was.", "In our tests the cohesive energies of 22 transition metals missed by 0.4 eV per atom on average, and a compound carries its elements' errors in proportion.", "The states at the Fermi level are averaged over about 0.1 eV.", "A label such as Ca1 counts that element's sites, in the structure's order.", "Through its 6 S, Ca1 shares edges with 6 Ca, 4 Mg and 2 Sc, and corners with 6 Sc. Through its 6 S, Ca2 shares edges with 6 Ca, 2 Mg and 4 Sc, and corners with 6 Mg. Through its 6 S, Mg shares edges with 6 Ca, 2 Mg and 4 Sc, and corners with 6 Ca. Through its 6 S, Sc shares edges with 6 Ca, 4 Mg and 2 Sc, and corners with 6 Ca.", "Our list of phases has no other structure of this formula, so none was compared."], "structure": {"cell": {"a": 6.668, "b": 3.822, "c": 6.687, "beta": 109.42}, "sites": [["Ca", "1a", 0, 0, 0], ["Ca", "1e", 0.5, 0.5, 0], ["Mg", "1f", 0, 0.5, 0.5], ["Sc", "1g", 0.5, 0, 0.5], ["S", "2m", 0.242, 0, 0.7271], ["S", "2n", 0.2564, 0.5, 0.2697]], "relaxed_in": "r²SCAN", "before_relaxation": {"source": "a calculated one from the Alexandria database", "space_group": "P2/m", "cell": {"a": 6.696, "b": 3.833, "c": 6.705, "beta": 109.44}, "sites": [["Ca", "1a", 0, 0, 0], ["Ca", "1e", 0.5, 0.5, 0], ["Mg", "1f", 0, 0.5, 0.5], ["Sc", "1g", 0.5, 0, 0.5], ["S", "2m", 0.2419, 0, 0.7268], ["S", "2n", 0.2567, 0.5, 0.2702]]}}, "values": {"formation_energy_eV_per_atom": -2.121, "energy_above_hull_meV_per_atom": 59, "cohesive_energy_eV_per_atom": 4.84, "band_gap_eV": 0.0, "states_at_fermi_level_per_eV_per_atom": 0.29, "unenhanced_sommerfeld_coefficient_mJ_per_K2_per_mol_of_atoms": 0.68, "density_g_per_cm3": 2.87, "volume_Å3_per_atom": 20.09, "magnetic_order": "none", "dimensions_of_bonding": 3, "is_polar": false, "nearest_neighbours_Å": {"Mg–S": 2.63, "Sc–S": 2.65, "Ca–S": 2.79}, "neighbours": {"Ca1": "6 S (4 at 2.79 and 2 at 2.81 Å) [CaS₆ octahedron, angles 87 to 93°]", "Ca2": "6 S at 2.80 Å [CaS₆ octahedron, angles 86 to 94°]", "Mg": "6 S (4 at 2.63 and 2 at 2.65 Å) [MgS₆ octahedron, angles 87 to 93°]", "Sc": "6 S at 2.65 Å [ScS₆ octahedron, angles 87 to 93°]", "S1": "2 Mg at 2.63 Å, 1 Sc at 2.65 Å and 3 Ca (2 at 2.80 and 1 at 2.81 Å)", "S2": "2 Sc at 2.65 Å, 1 Mg at 2.65 Å and 3 Ca (2 at 2.79 and 1 at 2.80 Å)"}, "shortest_distances_of_other_pairs_Å": {"Ca–Ca": 3.82, "Mg–Mg": 3.82, "Sc–Sc": 3.82, "Mg–Sc": 3.84, "Ca–Mg": 3.85, "Ca–Sc": 3.85}, "lowest_mixture_of_other_formulas": [{"formula": "CaS", "space_group": "Fm-3m", "share_of_atoms": 0.5, "formation_energy_eV_per_atom": -2.461, "structure_is_from": "the Materials Project"}, {"formula": "MgS", "space_group": "Fm-3m", "share_of_atoms": 0.25, "formation_energy_eV_per_atom": -1.677, "structure_is_from": "the Materials Project"}, {"formula": "ScS", "space_group": "P6_3/mmc", "share_of_atoms": 0.25, "formation_energy_eV_per_atom": -2.123, "structure_is_by_analogy": true}], "energy_above_that_mixture_meV_per_atom": 59}, "notes_on_the_results": {"notes": ["The formation energy is relative to fcc Ca, hcp Mg, hcp Sc (ferromagnetic in r²SCAN, unlike the real metal; the moments lower that metal by about 40 meV per Sc atom) and orthorhombic S₈.", "No lower state came from starting with parallel or opposed spins."]}, "run_times": {"relaxation_and_ground_state": ["The learned potential PET-MAD, first guess at the structure, which DFT may not use (8 atoms): 13 s on 4 vCPUs (AMD EPYC).", "r²SCAN single point, 9 runs (8 atoms): from 8 s (240 k-points, light settings) to 18 s (54 k-points, spin-polarised) on 4 vCPUs (AMD EPYC), summing to 1.8 min.", "r²SCAN single point, 5 runs: from 8 s (8 atoms, 560 k-points) to 13 s (16 atoms, 120 k-points, spin-polarised, light settings) on 16 vCPUs, summing to 47 s.", "r²SCAN relaxation (8 atoms, 240 k-points, 4 steps): 9 s on 16 vCPUs (AMD EPYC).", "r²SCAN single point with band energies (8 atoms, 250 k-points, bands at 384 k-points): 9 s on 16 vCPUs (AMD EPYC).", "Together these used 25 vCPU-minutes."]}}